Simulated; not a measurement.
{"series": "Core levels after a step on α-cristobalite SiO₂(101) with 4.9 single silanols per nm²: first a precursor of Hf binds at O–H and loses Cl as HCl; and in this step H₂O replaces the grafted group's Cl with OH, releasing HCl", "what_changes": "the rest of the precursor", "about": "These values are gathered from the members' own records, and the series may have further members that aren't given here. A pair of members is compared in the methods that have both. The methods disagree on it if two put it in opposite orders, each by more than any stated margin, and it's otherwise too close to tell if one is within that margin. Signs are counted likewise. A percentage is null where the mean size is within the margin. Agreement between methods doesn't show that they're right.", "quantities": [{"quantity": "Hf 4f7/2 binding energy from the clean face's vacuum level, in eV", "methods_and_checks": ["Plane-wave PAW DFT in VASP 6.6.1, as the difference of total energies with and without a core hole, corrected on a surface for the hole's periodic images. Each functional takes the same structure, which r²SCAN+rVV10 in our DFT code relaxed, mostly from a learned potential's proposal. Each element's binding energies are tied to one measured line, so the functionals' agreement on their size shows little, and it's their changes between members that test them. The runs have a frozen core, and on our test molecules r²SCAN's 2p shifts of Al, Si, P and S were on average 6 to 7% larger than all-electron PySCF's, by up to 0.6 eV, and some metals' were off by as large a share or more. A small shift whose initial- and final-state parts nearly cancel can be off by a larger one. A member with unlike atoms of an element gives the sort that its note names. Unless the quantity names an element, that atom can be of another element from one member to the next, as the one that binds comes first. Outside metals each face has its own zero, its vacuum level, so a change of binding energy between faces includes that of their potentials, and spectra wouldn't show it as it stands. Members can differ in their site and coverage, and their own records have the known errors."], "members": [{"member": "HfCl₄", "note": "4f7/2 of Hf in Cl2HHfO, bonded to O and 2 Cl, and to 2 O of the surface; its sort is unchecked against measurements", "r²SCAN": 23.31, "HSE06": 23.33, "PBEsol": 22.91}, {"member": "HfCp₂Cl₂", "note": "4f7/2 of Hf in C10H11HfO, bonded to O and 10 C, and to O of the surface; its own record has a doubt; its sort is unchecked against measurements", "r²SCAN": 21.97, "HSE06": 21.87, "PBEsol": 21.68}], "agreement": {"margin": 0.1, "all methods": {"on_each_member's_sign": {"agree": 2, "disagree": 0}, "on_each_pair's_order": {"agree": 1, "disagree": 0}}, "HSE06 against r²SCAN": {"on_each_member's_sign": {"agree": 2, "disagree": 0}, "on_each_pair's_order": {"agree": 1, "disagree": 0}, "mean_difference": -0.04, "mean_absolute_difference_as_percent_of_the_mean_size": 0.3, "mean_absolute_difference_in_changes_between_members_as_percent_of_their_mean_size": 9.0}, "PBEsol against r²SCAN": {"on_each_member's_sign": {"agree": 2, "disagree": 0}, "on_each_pair's_order": {"agree": 1, "disagree": 0}, "mean_difference": -0.345, "mean_absolute_difference_as_percent_of_the_mean_size": 1.5, "mean_absolute_difference_in_changes_between_members_as_percent_of_their_mean_size": 8.2}}}, {"quantity": "O 1s binding energy from the clean face's vacuum level, in eV", "methods_and_checks": ["Plane-wave PAW DFT in VASP 6.6.1, as the difference of total energies with and without a core hole, corrected on a surface for the hole's periodic images. Each functional takes the same structure, which r²SCAN+rVV10 in our DFT code relaxed, mostly from a learned potential's proposal. Each element's binding energies are tied to one measured line, so the functionals' agreement on their size shows little, and it's their changes between members that test them. The runs have a frozen core, and on our test molecules r²SCAN's 2p shifts of Al, Si, P and S were on average 6 to 7% larger than all-electron PySCF's, by up to 0.6 eV, and some metals' were off by as large a share or more. A small shift whose initial- and final-state parts nearly cancel can be off by a larger one. A member with unlike atoms of an element gives the sort that its note names. Unless the quantity names an element, that atom can be of another element from one member to the next, as the one that binds comes first. Outside metals each face has its own zero, its vacuum level, so a change of binding energy between faces includes that of their potentials, and spectra wouldn't show it as it stands. Members can differ in their site and coverage, and their own records have the known errors."], "members": [{"member": "HfCl₄", "note": "1s of O in Cl2HHfO, bonded to H and Hf; its sort is unchecked against measurements", "r²SCAN": 538.05, "HSE06": 538.04, "PBEsol": 538.07}, {"member": "HfCp₂Cl₂", "note": "1s of O in C10H11HfO, bonded to H and Hf; its own record has a doubt; its sort is unchecked against measurements", "r²SCAN": 536.86, "HSE06": 536.82, "PBEsol": 536.92}], "agreement": {"margin": 0.1, "all methods": {"on_each_member's_sign": {"agree": 2, "disagree": 0}, "on_each_pair's_order": {"agree": 1, "disagree": 0}}, "HSE06 against r²SCAN": {"on_each_member's_sign": {"agree": 2, "disagree": 0}, "on_each_pair's_order": {"agree": 1, "disagree": 0}, "mean_difference": -0.025, "mean_absolute_difference_as_percent_of_the_mean_size": 0.0, "mean_absolute_difference_in_changes_between_members_as_percent_of_their_mean_size": 2.5}, "PBEsol against r²SCAN": {"on_each_member's_sign": {"agree": 2, "disagree": 0}, "on_each_pair's_order": {"agree": 1, "disagree": 0}, "mean_difference": 0.04, "mean_absolute_difference_as_percent_of_the_mean_size": 0.0, "mean_absolute_difference_in_changes_between_members_as_percent_of_their_mean_size": 3.4}}}, {"quantity": "shift from the substrate's own line, of a surface atom that the species has changed, in eV", "methods_and_checks": ["Plane-wave PAW DFT in VASP 6.6.1, as the difference of total energies with and without a core hole, corrected on a surface for the hole's periodic images. Each functional takes the same structure, which r²SCAN+rVV10 in our DFT code relaxed, mostly from a learned potential's proposal. Each element's binding energies are tied to one measured line, so the functionals' agreement on their size shows little, and it's their changes between members that test them. The runs have a frozen core, and on our test molecules r²SCAN's 2p shifts of Al, Si, P and S were on average 6 to 7% larger than all-electron PySCF's, by up to 0.6 eV, and some metals' were off by as large a share or more. A small shift whose initial- and final-state parts nearly cancel can be off by a larger one. A member with unlike atoms of an element gives the sort that its note names. Unless the quantity names an element, that atom can be of another element from one member to the next, as the one that binds comes first. Outside metals each face has its own zero, its vacuum level, so a change of binding energy between faces includes that of their potentials, and spectra wouldn't show it as it stands. Members can differ in their site and coverage, and their own records have the known errors."], "members": [{"member": "HfCl₄", "note": "1s of surface O bonded to Si, and to Hf of the species; its sort is unchecked against measurements", "r²SCAN": -0.55, "HSE06": -0.54, "PBEsol": -0.5}, {"member": "HfCp₂Cl₂", "note": "1s of surface O bonded to Si, and to Hf of the species; its own record has a doubt; its sort is unchecked against measurements", "r²SCAN": -1.53, "HSE06": -1.56, "PBEsol": -1.44}], "agreement": {"margin": 0.1, "all methods": {"on_each_member's_sign": {"agree": 2, "disagree": 0}, "on_each_pair's_order": {"agree": 1, "disagree": 0}}, "HSE06 against r²SCAN": {"on_each_member's_sign": {"agree": 2, "disagree": 0}, "on_each_pair's_order": {"agree": 1, "disagree": 0}, "mean_difference": -0.01, "mean_absolute_difference_as_percent_of_the_mean_size": 1.9, "mean_absolute_difference_in_changes_between_members_as_percent_of_their_mean_size": 4.1}, "PBEsol against r²SCAN": {"on_each_member's_sign": {"agree": 2, "disagree": 0}, "on_each_pair's_order": {"agree": 1, "disagree": 0}, "mean_difference": 0.07, "mean_absolute_difference_as_percent_of_the_mean_size": 6.7, "mean_absolute_difference_in_changes_between_members_as_percent_of_their_mean_size": 4.1}}}]}